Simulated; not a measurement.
{"formula": "BaAgGe2", "space_group": "Cmcm", "property": "plasma frequency and Fermi velocity", "method": {"name": "r²SCAN", "program": "The DFT code and BoltzTraP2 26.3.1", "known_error": "In our tests on 28 metals, its plasma frequencies missed the measured ones by 13% in the median and were mostly too high, most of all in the magnets Fe and FeSn, at 1.7 and 2.6 times the measured."}, "notes": ["BoltzTraP2 interpolated the bands from 192 irreducible k-points. The sums over the Fermi surface are at 300 K, without spin–orbit coupling. The plasma frequency is Drude's, unscreened. All electrons are taken to have one mean free path λ, which isn't calculated. Correlations that make electrons heavier are left out."], "values": {"plasma_frequency_eV": 3.22, "rms_fermi_velocity_1e5_m_per_s": 6.23, "resistivity_times_mean_free_path_1e-16_ohm_m2": 31.6, "lowest_plasma_frequency_eV": 1.06, "highest_plasma_frequency_eV": 4.42, "resistivity_times_mean_free_path_along_best_axis_1e-16_ohm_m2": 17.8, "resistivity_times_mean_free_path_along_worst_axis_1e-16_ohm_m2": 160}, "structure": {"cell": {"a": 4.534, "b": 12.583, "c": 7.429}, "sites": [["Ba", "4c", 0, 0.154, 0.25], ["Ag", "4c", 0, 0.8876, 0.25], ["Ge", "8f", 0, 0.4099, 0.072]], "relaxed_in": "r²SCAN", "starting_structure": "a calculated one from the Alexandria database"}, "ground_state": {"method": "r²SCAN", "program": "dft", "energy_above_hull_meV_per_atom": 54, "magnetic_order": "none"}, "notes_on_the_results": {"notes": ["The plasma frequency is 4.42 eV along a, 3.23 along c and 1.06 along b, with a root mean square of 3.22. On their own k-mesh, these sums have 0.27 states per eV and atom at the Fermi level.", "The resistivity times λ is 17.8 × 10⁻¹⁶ Ω m² along a, 31.0 along c and 160 along b, with a harmonic mean of 31.6."]}, "run_times": {"this_property": ["r²SCAN single point with band energies (8 atoms, 240 k-points, bands at 70 k-points): 35 s on 4 vCPUs (Intel Xeon).", "r²SCAN single point with band energies, 2 runs (8 atoms, 240 k-points): 9 s (bands at 192 k-points) and 18 s (bands at 320 k-points) on 16 vCPUs (Intel Xeon).", "BoltzTraP2, band interpolation and Boltzmann transport, 2 runs (8 atoms, 3 bands): 2 s (70 irreducible k-points) and 2 s (192 irreducible k-points) on 4 vCPUs (Intel Xeon).", "Together these used 9.8 vCPU-minutes."]}}